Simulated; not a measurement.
{"formula": "SrIrO3", "space_group": "R-3c", "property": "Mössbauer parameters", "of": {"nucleus": "193Ir"}, "method": {"name": "r²SCAN", "program": "dft", "known_error": "These runs use the DFT code's usual PAW data, as the ground state did."}, "notes": ["The hyperfine field rests on the calculated magnetic order, leaves out its orbital and dipolar parts, which can be as large, and isn't given as a value. It has hardly been tested at this nucleus, and may be several times off.", "Spin–orbit coupling is left out, which can move the gradients at and beside Ir. In our tests it moved some heavy elements' by next to nothing, and Bi's in Bi₂Se₃ by over half.", "The gradients are those of the magnetic state, whose order, uneven filling of the orbitals or slight distortion can give a site a gradient or an asymmetry that the structure's symmetry forbids.", "The gradient at Ir depends on how its open d shell is filled, which spin–orbit coupling, left out here, can change. In our tests on four salts of Fe with nearly degenerate d orbitals, the splittings were mostly 1.6 to 3 times too large.", "The remaining notes are on the crystal's structure and ground state.", "Without a U, r²SCAN can turn an insulating oxide or halide with moments into a metal.", "The magnetic orders were compared without spin–orbit coupling, which is strong on Ir, and can change which is lowest.", "r²SCAN can give a metal moments that are too large, or that the real one lacks, and can choose the wrong order."], "caution": "The crystal's structure or ground state is in some doubt; see the notes after the results.", "values": {"sites": {"Ir": {"isomer_shift_mm_per_s": -1.39, "quadrupole_splitting_mm_per_s": 1.07, "Vzz_1e21_V_per_m2": 6.93, "asymmetry": 0, "Vzz_axis": "along c", "contact_hyperfine_field_T": null}}}, "structure": {"cell": {"a": 5.671, "c": 13.228}, "sites": [["Sr", "6a", 0, 0, 0.25], ["Ir", "6b", 0, 0, 0], ["O", "18e", 0.4272, 0, 0.25]], "relaxed_in": "r²SCAN", "starting_structure": "a calculated one from the Open Quantum Materials Database"}, "ground_state": {"method": "r²SCAN", "program": "dft", "energy_above_hull_meV_per_atom": 57, "magnetic_order": "ferromagnetic"}, "notes_on_the_results": {"notes": ["The parameters are for atoms at rest. Velocities are for the γ ray of 73 keV. The splitting has the sign of eQVzz, for the ground level's tabulated quadrupole moment Q of +751 mb (Stone, IAEA, INDC(NDS)-0833, 2021).", "At Ir the calculation gives a contact hyperfine field of −30.1 T, counted as positive along the crystal's net spin moment.", "By Löwdin's projections in the DFT code, Ir's d orbitals hold 7.04 electrons, and dxy + dx²−y² − (dxz + dyz)/2 − dz² is 0.00, with z along the axis of Vzz. These counts move charge from anions to cations, so they compare only between sites with like neighbours, and to about 0.03 electron. A positive imbalance makes Vzz more positive, but uneven p orbitals, which aren't counted, often outweigh it.", "The isomer shift is against Ir metal, from the density at the nucleus by a straight line that is fitted to the measured shifts of 7 sites. So few sites make the known error itself unsure, and five of them are complex ions, which we calculated in salts of our own choice.", "The remaining notes are on the crystal's structure and ground state.", "The crystal lies 57 meV per atom above another structure of this formula, one built by analogy with a form of CaIrO₃, in space group Cmcm.", "Another structure of this formula, one from the Materials Project in space group C2/c, lies 21 meV per atom below the crystal.", "The Ir ions lie on a symmetry axis and, by a rough count from the net moment, may have their d level partly filled. Uniform strains that split it led to no clearly lower state, but no run started from a Jahn–Teller distortion that alternates from ion to ion. So r²SCAN could have missed a gap that needs such a distortion, or an order of the orbitals or charges."]}, "run_times": {"this_property": ["r²SCAN single point with electric field gradients (10 atoms, 15×15×15 k-mesh, spin-polarised): 23 s on 16 vCPUs (Intel Xeon).", "r²SCAN single point with electric field gradients on a coarser k-mesh as a check (10 atoms, 12×12×12 k-mesh, spin-polarised): 96 s on 4 vCPUs (Intel Xeon).", "r²SCAN single point (10 atoms, 1,024 k-points, spin-polarised): 30 s on 16 vCPUs (Intel Xeon).", "Together these used 21 vCPU-minutes."]}}